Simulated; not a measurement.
{"material": "TiAl(101) on WO₃(−101) (monoclinic tungsten trioxide structure)", "family": "metal films on ceramics with which they would react", "design": {"metal": "TiAl(101)", "substrate": "WO3(-101)"}, "interface": "TiAl(101) on WO₃(−101) (monoclinic tungsten trioxide structure)", "metal_structure": "L1₀", "model": "A clean film on a clean face, at 0 K. It is strained to a common cell with at least six of its atoms to a layer, and never to a smaller one or a multiple of that, even where the two lattices match, so it usually meets the face at many different sites. The work of adhesion is the work to part them, or twice the metal's surface energy if that is less. The contact angle follows from it by the Young–Dupré equation.", "method": "r²SCAN+rVV10 with PAW at 450 eV, in the DFT code. The learned potential PET-MAD searched for the face's reconstruction and the film's placing, and DFT relaxed the lowest that it found, with the ceramic's lower half held and the film's outer layers rigid. There is no dipole correction. Each material's crystal and surface energy, and an insulator's band edges, were calculated once beforehand, and aren't among this design's timed runs.", "check_against_measurements": {"summary": "This method failed its check. On 45 pairs that would react, changes in the work of adhesion were 1.3 J/m² from those of liquid drops, mostly read at second hand, where 0.45 was allowed and predicting none gives 0.94. Under half of the large changes had the right sign. The drops' works were divided by 0.78, for temperature. A real drop lies on the products of its reaction, while this film lies on the unreacted crystal. The angle was not scored, and the height and any barrier are unchecked.", "properties": {}}, "warnings": ["To fit the cell, the film is strained by over 7% in one direction, far more than a thick film would hold. The work to part is that strained film's, while the metal's surface energy, which sets the contact angle and caps the work of adhesion, is the unstrained one.", "A barrier below about 1 eV may be no barrier at all, since r²SCAN's Fermi level stops near its own conduction edge, which lies up to 0.8 eV below HSE06's.", "There is no Hubbard U, and no spin unless the metal is a magnet, so electrons that pass to the oxide's cations are poorly described.", "The film is perfectly ordered, and none of its elements is let gather at a face. Its contact angle is only formal."], "caution": "Some of these results are doubtful; see the notes after them.", "work_of_adhesion_J_per_m2": 1.74, "work_to_part_J_per_m2": 1.74, "work_to_part_before_sides_relax_J_per_m2": 3.26, "work_to_part_by_PET_MAD_J_per_m2": 1.62, "given_back_as_sides_relax_J_per_m2": {"film": 0.04, "ceramic": 1.48}, "contact_angle_degrees": 99, "metal_surface_energy_J_per_m2": 2.05, "ceramic_surface_energy_mean_of_both_faces_J_per_m2": 0.78, "first_layer_above_highest_ceramic_atom_angstrom": 1.18, "first_layer_to_nearest_ceramic_atom": {"Al–W": {"least_angstrom": 3.45, "mean_angstrom": 3.96, "film_atoms": 4, "film_atoms_near_the_least": 2, "near_means_within_angstrom": 0.35}, "Al–O": {"least_angstrom": 1.96, "mean_angstrom": 2.73, "film_atoms": 4, "film_atoms_near_the_least": 2, "near_means_within_angstrom": 0.35}, "Ti–W": {"least_angstrom": 3.69, "mean_angstrom": 4.07, "film_atoms": 4, "film_atoms_near_the_least": 3, "near_means_within_angstrom": 0.35}, "Ti–O": {"least_angstrom": 2.05, "mean_angstrom": 2.61, "film_atoms": 4, "film_atoms_near_the_least": 3, "near_means_within_angstrom": 0.35}}, "in_the_top_angstrom_of_a_cell_of_the_bare_face": "2 O", "area_angstrom2": 56.6, "film_principal_strains": [0.08, -0.053], "angle_as_laid_between_film_shortest_in_plane_bond_and_face_shortest_repeat_degrees": 45.7, "k_mesh": [4, 3, 1], "electron_barrier_with_HSE06_edges_eV": -0.04, "ceramic_HSE06_gap_on_its_mesh_eV": 3.1, "barrier_range_over_the_middle_atoms_eV": 0.75, "barrier_definition": "The bulk's HSE06 conduction edge, lined up on the electrostatic potential at the slab's middle atoms, less the slab's r²SCAN+rVV10 Fermi level. The range is the span of those atoms' line-ups. That span is between single sites of a thin, relaxed slab, and isn't the mean's error. In 173 test designs the innermost atoms alone moved the mean by at most about 0.25 eV.", "bulk_HSE06_and_r2SCAN_edges_seconds_on_16_CPUs": 1172, "crystals": ["WO₃ is indexed in P21/c, with a = 7.277 Å, b = 7.432 Å, c = 10.402 Å, β = 132.9°, as DFT relaxed it. It started from the Crystallography Open Database's entry 2106382, which PET-MAD relaxed first.", "TiAl is indexed in P4/mmm, with a = 2.806 Å, c = 4.057 Å, as DFT relaxed it. It started from the Materials Project's entry mp-1953, which PET-MAD relaxed first."], "structure_relaxed_by_PET_MAD": {"cell_angstrom": [[0.0, 7.432, 0.0], [-7.619, 0.0, 0.0], [0.0, 0.0, 35.926]], "elements": ["W", "W", "O", "O", "O", "O", "O", "O", "O", "O", "O", "O", "O", "O", "W", "W", "W", "W", "O", "O", "O", "O", "O", "O", "O", "O", "O", "O", "O", "O", "W", "W", "W", "W", "O", "O", "O", "O", "O", "O", "O", "O", "O", "O", "O", "O", "W", "W", "W", "W", "O", "O", "O", "O", "O", "O", "O", "O", "O", "O", "O", "O", "W", "W", "Ti", "Ti", "Ti", "Ti", "Al", "Al", "Al", "Al", "Ti", "Ti", "Ti", "Ti", "Al", "Al", "Al", "Al", "Ti", "Ti", "Ti", "Ti", "Al", "Al", "Al", "Al", "Ti", "Ti", "Ti", "Ti", "Al", "Al", "Al", "Al"], "positions_angstrom": [[-3.199, 3.783, 7.18], [-3.421, 0.087, 7.182], [-3.081, 5.615, 7.352], [-3.549, 0.102, 5.5], [-3.116, 3.643, 5.501], [-3.531, 1.896, 7.521], [-4.948, 3.947, 8.006], [-5.064, 7.19, 8.013], [-1.636, 0.184, 7.977], [-1.534, 3.516, 8.002], [-1.716, 5.498, 9.701], [-7.039, 3.962, 9.605], [-7.199, 7.054, 9.626], [-5.478, 1.789, 9.605], [-1.616, 7.284, 9.821], [-5.035, 3.512, 9.832], [-5.47, 7.227, 9.907], [-1.115, 3.585, 9.886], [-4.997, 5.517, 10.19], [-3.28, 3.38, 10.058], [-3.351, 0.192, 10.033], [-1.067, 1.796, 10.076], [-1.172, 7.16, 11.707], [-1.157, 3.978, 11.703], [-5.533, 3.433, 11.713], [-5.512, 0.277, 11.705], [-5.001, 5.64, 13.18], [-3.254, 0.377, 13.228], [-3.35, 3.508, 13.229], [-1.046, 1.931, 13.272], [-5.446, 3.93, 13.497], [-1.131, 0.16, 13.502], [-1.663, 3.876, 13.569], [-4.968, 0.214, 13.574], [-1.731, 5.649, 13.835], [-7.062, 7.251, 13.886], [-7.155, 4.08, 13.884], [-5.392, 1.932, 13.899], [-4.827, 3.992, 15.425], [-4.859, 7.239, 15.452], [-1.688, 0.31, 15.438], [-1.636, 3.476, 15.451], [-1.362, 5.595, 17.112], [-7.016, 3.706, 16.985], [-7.099, 7.471, 16.992], [-5.113, 1.878, 17.212], [-1.556, 7.458, 17.201], [-4.946, 3.749, 17.194], [-5.321, 7.424, 17.219], [-1.175, 3.702, 17.218], [-5.213, 5.587, 17.556], [-3.204, 3.754, 17.624], [-3.296, -0.002, 17.642], [-1.315, 1.871, 17.611], [-0.943, 7.205, 19.243], [-0.812, 3.998, 19.223], [-5.554, 3.618, 19.264], [-5.692, 0.148, 19.265], [-6.892, 5.609, 20.672], [-7.283, 7.608, 22.271], [-6.768, 3.545, 22.222], [-7.332, 1.896, 20.37], [-6.991, 3.749, 20.268], [-7.156, 0.02, 20.277], [-8.952, 7.494, 23.527], [-10.858, 5.664, 23.532], [-7.102, 9.358, 23.467], [-12.816, 3.798, 23.494], [-13.694, 6.562, 23.466], [-8.061, 4.684, 23.531], [-11.78, 8.404, 23.504], [-10.011, 10.331, 23.532], [-13.976, 4.906, 25.763], [-8.254, 10.46, 25.81], [-12.055, 6.759, 25.823], [-10.149, 8.602, 25.834], [-7.3, 7.69, 25.78], [-9.22, 5.835, 25.814], [-13.016, 9.547, 25.765], [-11.116, 3.974, 25.795], [-7.534, 6.026, 28.118], [-9.438, 4.167, 28.118], [-13.248, 7.884, 28.118], [-11.343, 9.742, 28.118], [-8.486, 8.813, 28.118], [-10.391, 6.954, 28.118], [-14.2, 10.671, 28.118], [-12.296, 5.096, 28.118], [-8.766, 7.228, 30.426], [-10.671, 5.37, 30.426], [-6.862, 9.086, 30.426], [-12.576, 3.512, 30.426], [-13.528, 6.299, 30.426], [-7.814, 4.441, 30.426], [-11.624, 8.157, 30.426], [-9.719, 10.015, 30.426]]}, "structure_relaxed_by_DFT": {"cell_angstrom": [[0.0, 7.432, 0.0], [-7.619, 0.0, 0.0], [0.0, 0.0, 35.926]], "elements": ["W", "W", "O", "O", "O", "O", "O", "O", "O", "O", "O", "O", "O", "O", "W", "W", "W", "W", "O", "O", "O", "O", "O", "O", "O", "O", "O", "O", "O", "O", "W", "W", "W", "W", "O", "O", "O", "O", "O", "O", "O", "O", "O", "O", "O", "O", "W", "W", "W", "W", "O", "O", "O", "O", "O", "O", "O", "O", "O", "O", "O", "O", "W", "W", "Ti", "Ti", "Ti", "Ti", "Al", "Al", "Al", "Al", "Ti", "Ti", "Ti", "Ti", "Al", "Al", "Al", "Al", "Ti", "Ti", "Ti", "Ti", "Al", "Al", "Al", "Al", "Ti", "Ti", "Ti", "Ti", "Al", "Al", "Al", "Al"], "positions_angstrom": [[-3.199, 3.783, 7.18], [-3.421, 0.087, 7.182], [-3.081, 5.615, 7.352], [-3.549, 0.102, 5.5], [-3.116, 3.643, 5.501], [-3.531, 1.896, 7.521], [-4.948, 3.947, 8.006], [-5.064, 7.19, 8.013], [-1.636, 0.184, 7.977], [-1.534, 3.516, 8.002], [-1.716, 5.498, 9.701], [-7.039, 3.962, 9.605], [-7.199, 7.054, 9.626], [-5.478, 1.789, 9.605], [-1.616, 7.284, 9.821], [-5.035, 3.512, 9.832], [-5.47, 7.227, 9.907], [-1.115, 3.585, 9.886], [-4.997, 5.517, 10.19], [-3.28, 3.38, 10.058], [-3.351, 0.192, 10.033], [-1.067, 1.796, 10.076], [-1.172, 7.16, 11.707], [-1.157, 3.978, 11.703], [-5.533, 3.433, 11.713], [-5.512, 0.277, 11.705], [-5.001, 5.64, 13.18], [-3.254, 0.377, 13.228], [-3.35, 3.508, 13.229], [-1.046, 1.931, 13.272], [-5.446, 3.93, 13.497], [-1.131, 0.16, 13.502], [-1.663, 3.876, 13.569], [-4.968, 0.214, 13.574], [-1.733, 5.66, 13.794], [-7.057, 7.239, 13.865], [-7.162, 4.085, 13.866], [-5.406, 1.943, 13.872], [-4.838, 4.021, 15.392], [-4.846, 7.233, 15.412], [-1.685, 0.319, 15.402], [-1.668, 3.476, 15.412], [-1.409, 5.598, 17.016], [-7.034, 3.724, 16.957], [-7.102, 7.466, 16.96], [-5.097, 1.886, 17.067], [-1.576, 7.456, 17.196], [-4.942, 3.754, 17.182], [-5.33, 7.442, 17.193], [-1.185, 3.718, 17.196], [-5.201, 5.598, 17.482], [-3.21, 3.753, 17.654], [-3.311, 0.01, 17.66], [-1.336, 1.879, 17.526], [-0.911, 7.204, 19.176], [-0.84, 4.02, 19.187], [-5.608, 3.584, 19.191], [-5.69, 0.214, 19.227], [-6.85, 5.614, 20.596], [-7.229, 7.595, 22.248], [-6.793, 3.574, 22.192], [-7.399, 1.9, 20.354], [-7.024, 3.752, 20.227], [-7.138, 0.031, 20.241], [-8.904, 7.516, 23.475], [-10.824, 5.692, 23.457], [-7.064, 9.365, 23.447], [-12.8, 3.794, 23.433], [-13.627, 6.559, 23.373], [-8.04, 4.674, 23.412], [-11.752, 8.434, 23.404], [-9.984, 10.329, 23.428], [-13.986, 4.921, 25.685], [-8.244, 10.467, 25.743], [-12.051, 6.754, 25.766], [-10.147, 8.613, 25.785], [-7.286, 7.695, 25.742], [-9.209, 5.842, 25.739], [-12.998, 9.549, 25.706], [-11.1, 3.975, 25.714], [-7.553, 6.033, 28.043], [-9.458, 4.175, 28.043], [-13.268, 7.891, 28.043], [-11.363, 9.749, 28.043], [-8.505, 8.82, 28.043], [-10.41, 6.962, 28.043], [-14.22, 10.678, 28.043], [-12.315, 5.104, 28.043], [-8.786, 7.235, 30.35], [-10.691, 5.377, 30.35], [-6.881, 9.093, 30.35], [-12.596, 3.519, 30.35], [-13.548, 6.306, 30.35], [-7.833, 4.448, 30.35], [-11.643, 8.164, 30.35], [-9.738, 10.022, 30.35]]}, "notes_on_the_results": {"known_limit": "The size of a negative barrier is unsure. Such a value says only that this method finds no barrier, with r²SCAN+rVV10's Fermi level above even HSE06's bulk conduction edge. Electrons can then enter the ceramic and bend its bands over 1 to 3 nm, so the value depends on the depth at which it's read, which here is the middle of a thin slab. On TiO₂ and titanates, and less so on NaTaO₃ and WO₃, a negative value may come more from the line-up than from bending, as it depends on which atoms place the edge. Which atoms place the edge correctly wasn't established.", "warnings": ["The ceramic's top, from which the height is taken, is at its highest O, and 0.66 Å above the bare face's. Of the atoms in its outer 1 Å, 3 of 3 O have risen by 0.62 to 0.86 Å.", "The ceramic itself would cleave for less than the work of adhesion, at 1.57 J/m².", "By PET-MAD's energies of known phases, these two would react, by 1.02 eV an atom. This is their contact before any new phase has grown."]}, "run_times": ["search of a film's placings with PET-MAD (96 atoms): 121 s on 16 vCPUs (AMD EPYC).", "r²SCAN+rVV10 relaxation of a slab, 5 runs (32 to 96 atoms): 39 to 583 s each on 16 vCPUs (AMD EPYC, Intel Xeon).", "r²SCAN+rVV10 levels of a slab (96 atoms): 101 s on 16 vCPUs (Intel Xeon)."]}